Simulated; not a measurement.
{"formula": "Ag2PdO2", "space_group": "Immm", "property": "the paramagnet's gap, local moments and mass enhancement, from its d electrons' repulsion", "method": {"name": "DFT+DMFT, starting from the crystal as relaxed in r²SCAN", "program": "w2dynamics 1.1.5; Quantum ESPRESSO 7.5; TRIQS 4.0.2", "settings": {"double_counting": "following", "bands": "pbesol", "kelvin": 600, "anion_u": true}, "run_in": "PBEsol+DMFT at 600 K", "by_quantity": ["band gap: PBEsol+DMFT at 600 K, paramagnetic"], "in_general": "Dynamical mean-field theory solves open d shells' density–density repulsion by quantum Monte Carlo, without magnetic order, spin–orbit coupling or correlations between atoms. It starts from DFT, with a fixed U lowering anions' p levels. U is from linear response (±0.5 eV), and J 70% of the atom's. Gaps are mostly within 1 eV of measurement (Fe₂O₃'s is nearly doubled), γ within about threefold. Some Mott insulators stay metallic. This calculation starts from PBEsol's bands. In our tests its gaps on r²SCAN's and PBEsol's bands differed by up to about 0.8 eV, either way. On r²SCAN's its γ was lower in 9 of 10 metals, typically by 15%, and so further below measurement in 8. On r²SCAN's bands over a third of the high-spin oxides of Mn, Fe and Co didn't settle, and so got no values. On PBEsol's, the fluoride MnF₂'s gap is 2 to 4 eV too narrow. Quantum ESPRESSO gives the bands and U. TRIQS gives the orbitals and lattice sums, and w2dynamics the Monte Carlo, which TRIQS repeats. Our own scripts run the loop, fit the self-energy, and derive gaps, masses and γ.", "caveats": ["A broad band may give none, though it holds many states. The gap is found from a self-energy that is continued from imaginary frequencies, so gaps that differ by under about 0.4 eV may differ only by noise.", "Hund's coupling, the double counting and the use of a U on anions were chosen here to suit measured gaps, masses and heat capacities, perhaps including this crystal's."]}, "structure": {"cell": {"a": 3.01, "b": 4.554, "c": 9.938}, "sites": [["Ag", "4i", 0, 0, 0.3576], ["Pd", "2a", 0, 0, 0], ["O", "4j", 0.5, 0, 0.1392]], "relaxed_in": "r²SCAN", "starting_structure": "a measured one from the Crystallography Open Database"}, "values": {"paramagnet's_state_by_DMFT_(insulator_semimetal_bad_metal_damped_metal_or_Fermi_liquid)": "insulator", "paramagnet's_gap_by_DMFT_in_eV": 0.3, "magnetic_ions'_share_of_the_states_at_the_poorer_edge_of_the_gap_by_DMFT_taken_as_0_if_there_is_no_gap_or_a_wide_band_sets_it_in_%": 0, "mass_enhancement_by_DMFT": null, "electronic_heat_capacity_coefficient_γ_by_DMFT_per_formula_unit_in_mJ/(mol_K²)": null, "paramagnet's_largest_lasting_local_moment_along_one_axis_by_DMFT_in_μB": 0.0, "largest_instantaneous_local_moment_along_one_axis_by_DMFT_in_μB": 0.9}, "notes_on_the_results": {"notes": ["DFT+DMFT of the paramagnet at 600 K, by w2dynamics and TRIQS on Quantum ESPRESSO's PBEsol bands without spin. The p levels are lowered by a fixed U, from linear response in other compounds: 8 eV on O. The d shells have U from linear response and J at 70% of the free atom's: 4.6 and 0.70 eV for Pd. Those of Ag have too few states just above or just below the Fermi level to count as open, and were left as bands.", "The paramagnet is an insulator, with a gap of 0.3 eV, where the bands have a gap of 0.4 eV. In their nearest 0.5 eV, the main bodies of states are 11% Pd d on the filled side and 53% Pd d on the empty one.", "Pd's d shell holds 8.64 electrons with its share of the bonds (8.54 in the bands), and that number fluctuates by ±0.71. Electrons in each orbital (x and y lie about along the site's four shortest bonds): dz² 1.80; dxy 1.99; mixed 2.00; mixed 2.00; dx²−y² 0.86.", "Pd's moment is 0.90 μB at any instant, as a root mean square along one axis, and 0.01 μB of that lasts rather than being screened. Its d states peak at about −6.3, −1.7 and +0.8 eV from the middle of the gap. Peaks that lie over 1 eV away are rough, and may merge. A broad band may give none, though it holds many states. The gap is found from a self-energy that is continued from imaginary frequencies, so gaps that differ by under about 0.4 eV may differ only by noise."]}, "run_times": {"this_calculation": ["Quantum ESPRESSO, DFPT@PBEsol linear-response Hubbard U with its ground state (5 atoms, 1 perturbed atom, coarse k- and q-meshes): 5.2 min on 16 vCPUs (Intel Xeon)."]}}